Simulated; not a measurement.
{"formula": "Y2Si2O7", "space_group": "Pnma", "property": "Bader charges", "method": {"name": "r²SCAN, with Bader's analysis of the density", "program": "our DFT code", "known_error": "In our tests on over 100 crystals, our DFT code's and VASP's mean charges of an element differed by 0.01 e in the median, and by about 0.3 e at most, in perchlorates, where our DFT code's match a calculation with all the electrons."}, "notes": ["Sites are numbered by element in the order of the structure's list, and are given only where an element's atoms differ by 0.05 e or more.", "A Bader charge is not an oxidation state: in a salt it's usually smaller, and in an alloy it also counts how the atoms share the space.", "Our own script averages the atoms' charges, and gives any maximum of the density on a bond between two like atoms of a non-metal or metalloid to those atoms.", "The remaining notes are on the crystal's structure and ground state.", "The gap in r²SCAN is typically 20 to 30% too narrow, by our tests."], "caution": "The crystal's structure or ground state is in some doubt; see the notes after the results.", "values": {"mean_charges_e": {"Y": 2.33, "Si": 3.31, "O": -1.61}, "charges_of_unlike_sites_e": {"O1": -1.69, "O2": -1.6, "O3": -1.61, "O4": -1.6, "O5": -1.59}, "mean_basin_volumes_Å3": {"Y": 12.4, "Si": 2.8, "O": 15.7}}, "structure": {"cell": {"a": 13.68, "b": 8.154, "c": 5.032}, "sites": [["Y", "8d", 0.1255, 0.0096, 0.1605], ["Si", "4c", 0.1812, 0.25, 0.6222], ["Si", "4c", 0.4595, 0.25, 0.1246], ["O", "4c", 0.0797, 0.25, 0.4391], ["O", "4c", 0.1552, 0.25, 0.9336], ["O", "4c", 0.3995, 0.25, 0.8482], ["O", "8d", 0.0476, 0.5812, 0.7913], ["O", "8d", 0.2328, 0.0858, 0.5115]], "relaxed_in": "r²SCAN", "starting_structure": "a calculated one from the Materials Project"}, "ground_state": {"method": "r²SCAN", "program": "our DFT code", "energy_above_hull_meV_per_atom": 5, "magnetic_order": "none"}, "notes_on_the_results": {"notes": ["The remaining notes are on the crystal's structure and ground state.", "The crystal lies 5 meV per atom above another structure of this formula, a measured one (COD 2013549) in space group C2/m."]}, "run_times": {"this_property": ["Our DFT code, r²SCAN single point with Bader charges (44 atoms, 72 k-points): 29 s on 16 vCPUs (AMD EPYC)."]}}